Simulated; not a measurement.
{"formula": "RbPmSe2", "space_group": "R-3m", "property": "effective masses", "method": {"name": "r²SCAN+rVV10 without spin–orbit coupling or phonons, as the bare bands' conductivity masses, averaged over each edge's carriers at 300 K", "program": "Our DFT code and BoltzTraP2 26.3.1", "known_error": "We have no test with 4f electrons in the core, and in our tests against HSE06 with spin–orbit coupling, r²SCAN's mean masses were 8% off for the electrons of 12 semiconductors and 13% off for the holes of nine, which were mostly too light."}, "notes": ["A carrier's mass is the harmonic mean over directions.", "The distance to the next band is the least at one k-point, among the states within 0.1 eV of the edge.", "Real 4f levels, which are left out, can lie within the gap, and then take the place of a band edge.", "Spin–orbit coupling splits a degenerate valence top, and can make the holes' density-of-states mass lighter.", "Coordinates of k are in the reciprocal axes of the conventional cell.", "The remaining notes are on the crystal's structure and ground state.", "Pm is calculated as trivalent, with its 4f electrons held in the core, so their moment and levels are left out. Its PAW file is pslibrary's, regenerated with an added f projector that was set by agreement with VASP.", "The gap in r²SCAN+rVV10 is usually too narrow, but the 4f levels that are left out, above all Pr's and Tb's, can really lie inside a wide gap, and make the real one narrower still."], "structure": {"cell": {"a": 4.304, "c": 23.729}, "sites": [["Rb", "3a", 0, 0, 0], ["Pm", "3b", 0, 0, 0.5], ["Se", "6c", 0, 0, 0.2341]], "relaxed_in": "r²SCAN+rVV10", "starting_structure": "a calculated one from the Alexandria database"}, "values": {"electron_mass_mₑ": 0.53, "electron_masses_by_direction_mₑ": {"in the ab plane": 0.47, "along c": 0.71}, "electron_density_of_states_mass_mₑ": 1.3, "effective_density_of_conduction_states_at_300_K_per_cm3": 3.8e+19, "conduction_bottom_at": "zone-boundary point k = (0, 0.5, 1)", "distance_to_the_next_conduction_band_eV": 2.3, "hole_mass_mₑ": 0.73, "hole_masses_by_direction_mₑ": {"in the ab plane": 0.53, "along c": 3.1}, "hole_density_of_states_mass_mₑ": 1.4, "effective_density_of_valence_states_at_300_K_per_cm3": 4.4e+19, "valence_top_at": "Γ", "distance_to_the_next_valence_band_eV": 0.0}, "ground_state": {"method": "r²SCAN+rVV10", "program": "our DFT code", "energy_above_hull_meV_per_atom": 0, "magnetic_order_without_4f_moments": "none"}, "notes_on_the_results": {"notes": ["Two bands meet at the valence top, to within 5 meV."]}, "run_times": {"this_property": ["Our DFT code, r²SCAN+rVV10 single point with band energies, 4 runs (4 atoms, 81 k-points): from 12 s (bands at 50 k-points) to 25 s (bands at 222 k-points) on 4 vCPUs (Intel Xeon), summing to 82 s.", "Our DFT code, r²SCAN+rVV10 single point with band energies, 2 runs (4 atoms, 81 k-points, bands at 320 k-points): 10 to 11 s each on 16 vCPUs (Intel Xeon).", "BoltzTraP2, band interpolation and Boltzmann transport (4 atoms, 4 bands, 739 irreducible k-points): 29 s on 4 vCPUs (Intel Xeon).", "Together these used 13 vCPU-minutes."]}}